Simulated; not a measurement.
{"formula": "Mn3Ni2RhAs3", "space_group": "Amm2", "property": "altermagnetism and spin splitting", "method": {"name": "r²SCAN", "program": "dft", "known_error": "Its classing of a given order agreed with a second analysis for all 137 antiferromagnets in our tests, so it is as sure as the calculated order and structure."}, "notes": ["The remaining notes are on the crystal's structure and ground state.", "r²SCAN can give a metal moments that are too large, or that the real one lacks, and can choose the wrong order.", "r²SCAN's large moments on Mn made several metals' volumes over 5% too large in our tests."], "caution": "The crystal's structure or ground state is in some doubt; see the notes after the results.", "values": {"is_altermagnet": false, "largest_spin_moment_within_a_sphere_μB": 3.87}, "structure": {"cell": {"a": 3.728, "b": 10.681, "c": 6.378}, "sites": [["Mn", "2a", 0, 0, 0], ["Mn", "4d", 0, 0.2022, 0.3719], ["Ni", "4e", 0.5, 0.1256, 0.7099], ["Rh", "2b", 0.5, 0, 0.3348], ["As", "2a", 0, 0, 0.601], ["As", "4e", 0.5, 0.1693, 0.0709]], "relaxed_in": "r²SCAN", "starting_structure": "a calculated one, made by putting other elements into a structure from the Materials Project or the Crystallography Open Database and relaxing it with the learned potential PET-OMat"}, "ground_state": {"method": "r²SCAN", "program": "dft", "energy_above_hull_meV_per_atom": 14, "magnetic_order": "antiferromagnetic"}, "notes_on_the_results": {"notes": ["In the calculated order, spins are opposed in all of the Mn1–Mn2 pairs at 3.21 Å and in all at 3.28 Å. An element's sites are numbered as they come in the structure. The real crystal's pattern can be another.", "It isn't an altermagnet, since a translation takes one spin's atoms to the other's, which makes the two spins' bands the same at every k-point. None of the orders that were searched is one.", "The remaining notes are on the crystal's structure and ground state.", "Against the structure on which the magnetic orders were first compared, the lowest one's relaxation strains the crystal by up to 1.1% and shifts atoms by up to 0.05 Å."]}}